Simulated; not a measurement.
{"material": "amorphous La₀.₇Hf₀.₃O₁.₄₁N₀.₁₆ on 4H-SiC", "family": "amorphous insulators on GaN and silicon carbide", "design": {"channel": "4H-SiC", "host": "La", "guest": "Hf", "share": 0.3, "nitrogen": 0.1}, "what": "one cell of amorphous La₀.₇Hf₀.₃O₁.₄₁N₀.₁₆", "formula": "Hf11La26N6O52", "method": "Quenched from the melt with the learned potential PET-MAD, which also gave the vibrations, and relaxed with its cell in r²SCAN (our DFT code). The gap with vibrations is from one snapshot, so its difference from the gap at rest is noisy. A gap is at Γ. It passes over one filled level for every 20 anions, and up to as many empty ones that are spread over fewer than ten atoms. The optical permittivity is from r²SCAN in VASP.", "check_against_measurements": {"summary": "Barriers for holes were compared with 18 photoemission values from three groups, mostly of simple oxides on GaN. A change of insulator within one group's values was 0.63 eV off, against 1.03 eV for predicting no change, but among the metal oxides alone it was hardly better than predicting no change. Barriers for electrons failed the same check (1.6 eV off, no better than no change), and oxynitrides, the interface's own dipole and the other properties are unchecked.", "properties": {"barrier for holes": {"bar": "missed, with an error in a change of 0.63 eV, where 0.5 was allowed and predicting no change gives 1.03", "least_change_taken_as_resolved": "0.65 eV"}}, "failed": {"barrier for electrons": "an error in a change of 1.63 eV, against a bar of 0.50 and 1.60 for predicting no change"}}, "known_limit": "Against 12 measured cases on GaN and SiC, ten of this method's conduction edges were within about 0.8 eV, as often high as low. MgO's was about 3 eV too low, and that of an oxide of Al and Ti 1.5 eV too high. So a change in the barrier for electrons between insulators was no better than predicting none.", "caveats": ["By our own rule, a cell is partly crystallised if its cations' strongest Bragg peak is over half a perfect crystal's. Glassy ones have 0.15 to 0.4 of it, and some lie between.", "The hybrid's gaps of these glasses can miss those of real films by about 2 eV either way. Silica's is 9.9 eV against a measured 8.9 (Afanas'ev and Stesmans, 2000), and MgO's barriers on GaN are 2.3 eV for holes and 0.1 for electrons, against a measured 1.2 and 2.8 (Supardan and colleagues, 2019)."], "quench_ps": 13.8, "partly_crystallised": false, "density_g_cm3": 6.868, "optical_permittivity_zz": 4.337, "gap_ev": {"r2scan": 3.299, "hse06": 4.157, "dielectric_dependent_pbe0": 4.736, "dielectric_dependent_pbe0_with_vibrations": 4.671}, "cations": {"Hf": {"anions_around": 5.818, "median_bond_angstrom": 2.118}, "La": {"anions_around": 6.385, "median_bond_angstrom": 2.466}}, "largest_force_left_ev_angstrom": 0.066, "structure_from_learned_potential": {"lattice_angstrom": [[11.641, 0.0, 0.0], [0.0, 11.641, 0.0], [0.0, 0.0, 11.641]], "sites_fractional": [["O", 0.0976, 0.7371, 0.1823], ["Hf", 0.9364, 0.7088, 0.1289], ["O", 0.25, 0.6023, 0.0023], ["N", 0.4184, 0.2884, 0.3505], ["La", 0.965, 0.161, 0.0189], ["O", 0.1344, 0.121, 0.1238], ["O", 0.0261, 0.3659, 0.965], ["O", 0.7621, 0.4756, 0.4599], ["O", 0.7431, 0.4949, 0.9677], ["O", 0.869, 0.1672, 0.3454], ["O", 0.825, 0.766, 0.9946], ["N", 0.4778, 0.5514, 0.6394], ["O", 0.1198, 0.4617, 0.6666], ["La", 0.3039, 0.959, 0.6739], ["Hf", 0.4347, 0.6986, 0.7504], ["La", 0.3112, 0.6819, 0.1741], ["O", 0.8284, 0.9369, 0.8217], ["La", 0.7113, 0.8684, 0.6402], ["O", 0.1672, 0.9707, 0.8162], ["O", 0.4217, 0.0779, 0.5402], ["La", 0.6599, 0.502, 0.7729], ["La", 0.4008, 0.4652, 0.952], ["La", 0.5772, 0.3915, 0.5021], ["La", 0.505, 0.9329, 0.4253], ["O", 0.7779, 0.1649, 0.9159], ["La", 0.8175, 0.1562, 0.7128], ["O", 0.3005, 0.8714, 0.0842], ["O", 0.9151, 0.5647, 0.7546], ["N", 0.9056, 0.5468, 0.1967], ["O", 0.4391, 0.8135, 0.6126], ["La", 0.8059, 0.9916, 0.2798], ["Hf", 0.5251, 0.1771, 0.2394], ["O", 0.8094, 0.8714, 0.4532], ["La", 0.439, 0.0053, 0.9904], ["O", 0.0391, 0.7817, 0.8306], ["O", 0.3745, 0.093, 0.1949], ["La", 0.822, 0.3525, 0.3008], ["La", 0.6387, 0.6947, 0.024], ["O", 0.9045, 0.7964, 0.6653], ["O", 0.5329, 0.5331, 0.3737], ["O", 0.7027, 0.3354, 0.6586], ["O", 0.0104, 0.3853, 0.4056], ["La", 0.5248, 0.1789, 0.7289], ["La", 0.113, 0.5132, 0.8671], ["N", 0.6222, 0.3329, 0.234], ["O", 0.9953, 0.108, 0.8219], ["La", 0.2147, 0.7953, 0.9221], ["Hf", 0.3044, 0.4786, 0.6549], ["La", 0.0279, 0.1589, 0.4653], ["O", 0.2073, 0.1577, 0.3643], ["O", 0.1193, 0.8744, 0.607], ["La", 0.0929, 0.5513, 0.3418], ["O", 0.0262, 0.9629, 0.3613], ["Hf", 0.0066, 0.9425, 0.749], ["La", 0.7723, 0.6722, 0.3865], ["O", 0.6616, 0.0537, 0.6227], ["Hf", 0.8752, 0.7154, 0.8329], ["O", 0.3561, 0.1171, 0.807], ["La", 0.1715, 0.209, 0.7761], ["Hf", 0.4756, 0.4373, 0.2405], ["O", 0.8139, 0.781, 0.2265], ["O", 0.5896, 0.0469, 0.8574], ["La", 0.6568, 0.2923, 0.0202], ["O", 0.5172, 0.6155, 0.883], ["Hf", 0.9757, 0.8635, 0.491], ["O", 0.4194, 0.3292, 0.1023], ["Hf", 0.8955, 0.4635, 0.0403], ["La", 0.0963, 0.6716, 0.6346], ["La", 0.2512, 0.2666, 0.2005], ["O", 0.7064, 0.7092, 0.7865], ["N", 0.99, 0.6852, 0.4566], ["O", 0.1998, 0.1487, 0.598], ["O", 0.5494, 0.353, 0.859], ["Hf", 0.7281, 0.9928, 0.9551], ["O", 0.3518, 0.8261, 0.3394], ["O", 0.39, 0.848, 0.8414], ["La", 0.9205, 0.4365, 0.5896], ["O", 0.6133, 0.0611, 0.3266], ["N", 0.2754, 0.6373, 0.7572], ["O", 0.2458, 0.5713, 0.5122], ["O", 0.8486, 0.3092, 0.1055], ["Hf", 0.3291, 0.2062, 0.4826], ["O", 0.2748, 0.3886, 0.8154], ["O", 0.9397, 0.015, 0.601], ["O", 0.8439, 0.0138, 0.0847], ["O", 0.4883, 0.576, 0.1272], ["La", 0.2052, 0.9702, 0.24], ["O", 0.9722, 0.6117, 0.9769], ["O", 0.588, 0.1204, 0.0854], ["La", 0.4211, 0.6661, 0.4647], ["O", 0.2892, 0.4937, 0.2531], ["O", 0.6056, 0.8846, 0.0234], ["O", 0.3808, 0.325, 0.5991], ["O", 0.9643, 0.2586, 0.6314], ["O", 0.6082, 0.7689, 0.456]]}, "structure_after_r2scan": {"lattice_angstrom": [[11.276, 0.364, -0.146], [0.364, 11.524, -0.224], [-0.146, -0.224, 12.097]], "sites_fractional": [["O", 0.0788, 0.7742, 0.1674], ["Hf", 0.9266, 0.7091, 0.1205], ["O", 0.2475, 0.5982, 0.9956], ["N", 0.4244, 0.2779, 0.3481], ["La", 0.986, 0.148, 0.0047], ["O", 0.1593, 0.103, 0.1116], ["O", 0.039, 0.3574, 0.9476], ["O", 0.7629, 0.4853, 0.4533], ["O", 0.7558, 0.4795, 0.9858], ["O", 0.8681, 0.1703, 0.3495], ["O", 0.8106, 0.7438, 0.9767], ["N", 0.4904, 0.5452, 0.6457], ["O", 0.1208, 0.4554, 0.6748], ["La", 0.3025, 0.9609, 0.6736], ["Hf", 0.4593, 0.702, 0.7578], ["La", 0.2849, 0.671, 0.1728], ["O", 0.8287, 0.9372, 0.8343], ["La", 0.662, 0.8884, 0.6018], ["O", 0.1641, 0.9522, 0.8146], ["O", 0.4195, 0.0362, 0.4955], ["La", 0.6825, 0.505, 0.7936], ["La", 0.4097, 0.4685, 0.9587], ["La", 0.5803, 0.3968, 0.5097], ["La", 0.4755, 0.9283, 0.3343], ["O", 0.7914, 0.165, 0.9223], ["La", 0.8139, 0.1677, 0.7199], ["O", 0.3111, 0.8526, 0.0888], ["O", 0.89, 0.5774, 0.7578], ["N", 0.9177, 0.5502, 0.204], ["O", 0.4577, 0.8134, 0.6276], ["La", 0.8107, 0.9986, 0.2675], ["Hf", 0.5542, 0.1791, 0.2457], ["O", 0.7936, 0.8748, 0.438], ["La", 0.4188, 0.0077, 0.9875], ["O", 0.027, 0.7706, 0.82], ["O", 0.4173, 0.0793, 0.1892], ["La", 0.8335, 0.3569, 0.2992], ["La", 0.6284, 0.7066, 0.0507], ["O", 0.8826, 0.811, 0.6526], ["O", 0.5064, 0.5324, 0.3841], ["O", 0.727, 0.3577, 0.658], ["O", 0.0164, 0.3751, 0.4183], ["La", 0.4983, 0.2061, 0.7605], ["La", 0.1069, 0.522, 0.8645], ["N", 0.6311, 0.3413, 0.2407], ["O", 0.9994, 0.1127, 0.8101], ["La", 0.218, 0.7915, 0.9152], ["Hf", 0.3199, 0.4812, 0.6611], ["La", 0.0301, 0.1544, 0.4692], ["O", 0.2119, 0.1452, 0.3569], ["O", 0.1141, 0.8694, 0.6093], ["La", 0.0992, 0.5338, 0.3599], ["O", 0.0153, 0.9576, 0.3686], ["Hf", 0.0003, 0.9412, 0.746], ["La", 0.7694, 0.675, 0.3729], ["O", 0.638, 0.0752, 0.6652], ["Hf", 0.84, 0.7482, 0.8097], ["O", 0.3368, 0.1153, 0.8059], ["La", 0.152, 0.2397, 0.7519], ["Hf", 0.4711, 0.4375, 0.2468], ["O", 0.7772, 0.7726, 0.2042], ["O", 0.5727, 0.1031, 0.918], ["La", 0.6666, 0.2901, 0.0309], ["O", 0.5282, 0.6188, 0.8975], ["Hf", 0.9596, 0.8648, 0.4952], ["O", 0.4336, 0.3203, 0.1019], ["Hf", 0.9162, 0.4525, 0.0506], ["La", 0.0907, 0.671, 0.6391], ["La", 0.266, 0.2501, 0.2014], ["O", 0.6688, 0.7306, 0.7542], ["N", 0.9838, 0.6844, 0.4604], ["O", 0.2127, 0.1479, 0.5888], ["O", 0.5697, 0.3604, 0.8664], ["Hf", 0.7299, 0.0063, 0.9754], ["O", 0.3126, 0.8054, 0.3324], ["O", 0.3964, 0.8514, 0.845], ["La", 0.9123, 0.4422, 0.5912], ["O", 0.6231, 0.0608, 0.3436], ["N", 0.2854, 0.6427, 0.757], ["O", 0.245, 0.5627, 0.5207], ["O", 0.8812, 0.2991, 0.1132], ["Hf", 0.3405, 0.1891, 0.473], ["O", 0.3019, 0.3862, 0.8075], ["O", 0.9292, 0.022, 0.6024], ["O", 0.8796, 0.9922, 0.0767], ["O", 0.4804, 0.5742, 0.1389], ["La", 0.1693, 0.951, 0.2322], ["O", 0.9902, 0.5976, 0.0004], ["O", 0.6723, 0.1103, 0.1261], ["La", 0.4093, 0.6822, 0.4784], ["O", 0.2749, 0.4753, 0.2444], ["O", 0.6015, 0.8985, 0.023], ["O", 0.3955, 0.3136, 0.5914], ["O", 0.9725, 0.2612, 0.6352], ["O", 0.5805, 0.7806, 0.4237]]}, "run_times": ["r²SCAN and HSE06 on the channel's crystal in our DFT code (8 atoms): 8 s on 16 vCPUs (Intel Xeon).", "melt, quench and vibrations of the glass with PET-MAD, 6 runs (95 atoms): 1,809 to 1,897 s each on 4 vCPUs (AMD EPYC).", "r²SCAN relaxation of the glass in our DFT code, 6 runs (95 atoms): 233 to 1,600 s each on 16 vCPUs (AMD EPYC, Intel Xeon).", "levels of the glass in our DFT code, once with HSE06 and twice with dielectric-dependent PBE0, 6 runs (95 atoms): 340 to 609 s each on 16 vCPUs (AMD EPYC, Intel Xeon).", "melt and quench of the insulator on the channel with PET-MAD, 10 runs (267 atoms): 984 to 2,404 s each on 16 vCPUs (AMD EPYC).", "r²SCAN relaxation of the stack in our DFT code, 10 runs (363 atoms): 242 to 751 s each on 16 vCPUs (AMD EPYC, Intel Xeon)."]}